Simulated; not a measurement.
{"formula": "Mg2PtSn2", "space_group": "C2/m", "property": "plasma frequency and Fermi velocity", "method": {"name": "r²SCAN", "program": "The DFT code and BoltzTraP2 26.3.1", "known_error": "In our tests on 28 metals, its plasma frequencies missed the measured ones by 13% in the median and were mostly too high, most of all in the magnets Fe and FeSn, at 1.7 and 2.6 times the measured."}, "notes": ["BoltzTraP2 interpolated the bands from 5968 irreducible k-points. The sums over the Fermi surface are at 300 K, without spin–orbit coupling. The plasma frequency is Drude's, unscreened. All electrons are taken to have one mean free path λ, which isn't calculated. Correlations that make electrons heavier are left out.", "The remaining notes are on the crystal's structure and ground state.", "r²SCAN puts grey tin, the reference for Sn, about 0.1 eV per atom too far below white tin, the metal (against the real difference in Mehl et al., arXiv:2010.07168). So a metal's formation energy can be about 0.1 eV too high for each Sn atom, as our fit to measured intermetallics also finds, with a wide scatter. That changes its energy above the hull only where elemental Sn is a competing phase."], "caution": "The crystal's structure or ground state is in some doubt; see the notes after the results.", "structure": {"cell": {"a": 9.764, "b": 4.186, "c": 11.518, "beta": 110.74}, "sites": [["Mg", "4i", -0.0259, 0, 0.302], ["Mg", "4i", 0.1892, 0, 0.1543], ["Pt", "4i", 0.3053, 0, 0.6837], ["Sn", "4i", 0.3405, 0, 0.4541], ["Sn", "4i", 0.4544, 0, 0.104]], "relaxed_in": "r²SCAN", "starting_structure": "a guess, made by putting other elements into a known structure and scaling its cell"}, "values": {"plasma_frequency_eV": 4.45, "rms_fermi_velocity_1e5_m_per_s": 6.86, "resistivity_times_mean_free_path_1e-16_ohm_m2": 18.7, "lowest_plasma_frequency_eV": 3.44, "highest_plasma_frequency_eV": 5.23, "resistivity_times_mean_free_path_along_best_axis_1e-16_ohm_m2": 14.8, "resistivity_times_mean_free_path_along_worst_axis_1e-16_ohm_m2": 27.1}, "ground_state": {"method": "r²SCAN", "program": "dft", "energy_above_hull_meV_per_atom": 80, "magnetic_order": "none"}, "notes_on_the_results": {"notes": ["The plasma frequency is 5.23 eV along b, 4.51 at 3° from the normal to the ab plane and 3.44 at 3° from a, with a root mean square of 4.45. On their own k-mesh, these sums have 0.35 states per eV and atom at the Fermi level.", "The resistivity times λ is 14.8 × 10⁻¹⁶ Ω m² along b, 17.9 at 6° from the normal to the ab plane and 27.1 at 6° from a, with a harmonic mean of 18.7.", "The remaining notes are on the crystal's structure and ground state.", "The crystal's relaxation moved far from the starting structure."]}, "run_times": {"this_property": ["r²SCAN single point with band energies, 13 runs (10 atoms, 240 k-points): from 13 s (bands at 111 k-points) to 49 s (bands at 1,492 k-points) on 16 vCPUs, summing to 5.4 min.", "BoltzTraP2, band interpolation and Boltzmann transport, 4 runs (10 atoms, 6 bands): from 7 s (111 irreducible k-points) to 32 s (2,018 irreducible k-points) on 4 vCPUs (AMD EPYC), summing to 56 s.", "BoltzTraP2, band interpolation and Boltzmann transport (10 atoms, 6 bands, 5,968 irreducible k-points): 1.9 min on 32 vCPUs (AMD EPYC).", "Together these used 2.5 vCPU-hours."]}}